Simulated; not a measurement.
{"material": "amorphous SiO₂/largely crystalline HfO₂ with an oxide layer of 75% Pm and 25% Eu", "family": "dipole layers between amorphous silica and largely crystalline hafnia", "design": {"dopant": "Eu", "codopant": "Pm", "share": 75}, "added_cations_1e14_per_cm2": {"Eu": 1.81, "Pm": 5.44}, "method": "Learned potentials made this structure. NEP89 quenched the two films, and PET-MAD relaxed them, and then, with every mass set to 25 u, melted the middle of the stack at 5000 K, held it at 3200 K for 4.5 ps, cooled it to 1400 K in 9 ps and then to 100 K, and relaxed it. r²SCAN in VASP at 420 eV (PAW, Γ point, dipole correction) then relaxed it for up to 12 steps, towards 0.12 eV/Å. Atoms tagged 0 stayed where the potentials put them, and those tagged 2 moved as one body. A threshold shift is the vacuum step of a blank, which is the same stack with a layer of HfO₂, less this stack's. The learned potential is poor for open 4f shells, so it melted Y in place of Eu, and only the DFT relaxation tells the two apart. There Eu is trivalent, with its 4f electrons held in the core, so their levels are left out of the gap. The learned potential is poor for open 4f shells, so it melted La in place of Pm, and only the DFT relaxation tells the two apart. There Pm is trivalent, with its 4f electrons held in the core, so their levels are left out of the gap. Our DFT code has no PAW file of Eu, Gd or Yb with 4f in the core, so VASP calculated these cells. The undoped ones are our DFT code's.", "check_against_measurements": "This method missed its check: for six elements, differences between mean shifts were 0.32 V off, where 0.25 was allowed and predicting no change gives 0.44. That supports a large change's direction, and not its size. The other quantities are unchecked. No measured shift was compared for Eu. No measured shift was compared for Pm.", "limits": "There is no silicon channel, gate metal or fixed charge, and the layer was put at the interface by hand. The potentials have no explicit long-range electrostatics. PET-MAD's energies favour large dipoles more than r²SCAN's do, so it probably exaggerates differences between layers. The slab's free faces can set its gap. The melt's height is fixed by an assumed volume for each oxide, which the added thickness mostly repeats.", "note": "This is one small glass. Its step scatters from glass to glass by 0.6 to 1.2 V, depending on the layer, so only the mean of many is a prediction. A state's shares are of its weight inside VASP's PAW spheres, and another division would give other shares.", "caution": "Some of these results are doubtful; see the notes after them.", "zero_of_the_shifts": "The blank only adds HfO₂ to HfO₂, which should shift nothing, yet its vacuum step lies 0.26 ± 0.05 V from that of the stack with no layer, for an unknown cause. So the zero of these shifts is unsure by about that much, and those from the blank were mostly more negative than the measured ones.", "threshold_shift_of_all_cells_V": {"mean": -0.5, "standard_error": 0.063, "cells": 128, "mean_from_the_stack_with_no_layer": -0.236}, "r2SCAN": {"vacuum_step_hafnia_less_silica_eV": -0.71, "slab_gap_eV": 3.782, "highest_filled_state_shares": {"Si": 0.0, "O": 0.9, "Hf": 0.04, "Eu": 0.04, "Pm": 0.02}, "lowest_empty_state_shares": {"Si": 0.0, "O": 0.16, "Hf": 0.83, "Eu": 0.0, "Pm": 0.01}, "threshold_shift_V": -1.383, "largest_force_left_eV_per_angstrom": 0.31, "dopants": {"Eu": {"effective_coordination_number": 4.51, "oxygen_bond_angstrom": 2.257, "share_of_its_oxygens_on_Si": 0.56, "share_of_its_oxygens_on_Hf": 0.56}, "Pm": {"effective_coordination_number": 5.27, "oxygen_bond_angstrom": 2.373, "share_of_its_oxygens_on_Si": 0.39, "share_of_its_oxygens_on_Hf": 0.64}}, "Si_O_Si_bridges": 42, "oxygens_on_one_Si": 12, "O_O_bonds": 0}, "structure_from_the_learned_potentials": {"cell_angstrom": [10.5, 10.5, 30.0], "elements": "Si O Si Si Si O O O O Si O O Si O O O O O Si O O Si O O Si Si O Si O Si O O O O Si O O Si O Si O O O Si Si O Si Si Si O Si O O O Si O O O O O O O O Si O O O O O Si O O O Hf Hf Hf Hf Hf Hf O Hf O Hf O O O O O Hf Hf O O O O Hf O O O Hf O O O O O Hf O O O O Hf Hf Hf Hf O O O O O O O O Hf O Hf O O O Hf O O O O Hf O O O O Hf O Hf O O Hf O O Eu Pm O O O Pm O Eu Pm O O O O Pm Pm O Pm O O", "tags": "11110110001110111110001100100110001001000111100100111100011001000011011112122121111121212221122221111212121121221211221111211221112211222222122211111111111111111111", "positions_angstrom": [[9.628, 8.236, 12.136], [9.36, 9.877, 12.177], [6.759, 7.656, 12.314], [2.202, 7.139, 9.726], [8.864, 7.868, 6.639], [10.07, 1.944, 12.447], [1.317, 5.825, 10.177], [5.533, 2.681, 6.977], [7.373, 4.471, 6.337], [2.384, 2.802, 9.192], [2.0, 0.299, 11.954], [9.469, 4.276, 10.523], [5.211, 4.947, 11.995], [10.433, 10.126, 8.867], [4.136, 9.886, 10.642], [8.859, 1.141, 10.148], [9.442, 7.856, 10.514], [3.313, 1.768, 9.978], [8.058, 7.506, 9.74], [9.747, 3.645, 5.688], [7.304, 3.575, 8.781], [9.928, 2.061, 6.068], [5.22, 6.532, 20.924], [0.386, 7.601, 12.828], [4.35, 5.27, 9.096], [6.373, 3.944, 7.487], [2.232, 8.204, 10.907], [0.784, 9.171, 7.855], [3.167, 4.187, 8.977], [6.7, 3.805, 17.437], [0.652, 4.479, 12.411], [6.188, 0.344, 5.958], [8.029, 0.079, 7.803], [1.421, 7.861, 8.541], [0.608, 4.522, 10.808], [2.064, 2.247, 7.729], [4.922, 0.519, 8.31], [6.089, 1.942, 12.202], [10.311, 8.581, 6.718], [8.949, 4.845, 6.469], [3.718, 6.763, 9.176], [3.751, 5.044, 12.556], [6.232, 6.128, 12.498], [8.467, 4.605, 9.279], [4.552, 0.738, 9.88], [1.906, 10.106, 7.172], [2.13, 1.106, 6.595], [9.06, 0.9, 11.756], [5.07, 1.144, 6.81], [5.334, 5.141, 7.828], [4.488, 8.637, 14.11], [5.895, 8.655, 13.256], [5.755, 1.455, 10.699], [7.727, 5.922, 9.793], [7.746, 10.481, 6.197], [3.649, 1.097, 6.012], [9.071, 6.394, 5.964], [5.231, 4.94, 10.383], [6.18, 3.603, 12.332], [9.815, 1.931, 7.697], [0.899, 1.515, 5.597], [5.177, 1.438, 13.392], [9.45, 4.824, 8.026], [9.256, 0.728, 8.636], [8.181, 7.773, 8.124], [7.981, 8.925, 5.758], [7.315, 5.301, 17.312], [7.67, 1.533, 12.451], [8.751, 1.072, 5.48], [2.864, 9.518, 11.63], [6.86, 8.109, 10.713], [1.166, 3.13, 10.182], [8.4, 1.09, 20.832], [7.016, 9.151, 24.091], [0.289, 7.939, 17.216], [8.766, 6.567, 22.992], [5.263, 1.316, 22.989], [3.084, 3.453, 16.328], [5.264, 6.565, 22.993], [1.807, 4.118, 20.164], [3.397, 0.521, 19.98], [1.325, 1.059, 14.946], [7.389, 9.169, 17.472], [0.517, 6.482, 15.761], [1.763, 10.446, 24.46], [7.064, 0.577, 18.591], [0.019, 5.159, 22.512], [9.732, 3.705, 19.53], [0.015, 9.154, 24.091], [1.764, 6.566, 22.996], [0.011, 10.408, 22.507], [3.731, 6.593, 18.839], [5.829, 8.019, 17.326], [3.512, 10.403, 22.505], [0.015, 3.902, 24.093], [7.016, 2.428, 22.701], [1.762, 2.752, 24.517], [1.75, 1.335, 20.847], [8.38, 2.178, 19.139], [0.188, 6.178, 18.478], [2.456, 8.383, 16.97], [8.766, 8.003, 24.518], [10.372, 8.825, 19.075], [5.264, 10.444, 24.462], [6.688, 10.321, 20.401], [0.016, 7.684, 22.701], [3.636, 1.499, 16.257], [9.422, 3.428, 14.862], [8.762, 10.445, 24.466], [3.658, 7.732, 20.37], [8.766, 1.316, 22.991], [3.515, 9.152, 24.09], [0.467, 8.829, 20.811], [1.764, 8.006, 24.52], [2.185, 0.469, 18.262], [9.06, 6.515, 20.861], [7.016, 10.402, 22.506], [3.514, 7.678, 22.704], [4.786, 9.379, 19.952], [7.461, 0.007, 15.957], [0.338, 9.758, 16.386], [4.047, 7.178, 16.896], [0.014, 2.436, 22.698], [2.34, 10.41, 16.329], [1.599, 6.938, 20.9], [7.016, 7.678, 22.702], [8.762, 5.194, 24.463], [0.21, 5.348, 20.251], [2.29, 9.293, 20.418], [6.518, 3.641, 19.098], [5.265, 2.752, 24.515], [3.511, 5.151, 22.51], [1.226, 2.404, 19.07], [3.406, 2.43, 19.038], [7.012, 5.152, 22.507], [3.514, 2.429, 22.702], [5.262, 5.193, 24.465], [3.513, 3.9, 24.093], [8.766, 2.753, 24.519], [1.762, 1.318, 22.988], [4.164, 7.215, 14.796], [5.265, 8.003, 24.516], [7.015, 3.9, 24.091], [1.764, 5.195, 24.472], [5.493, 3.278, 16.496], [1.674, 2.106, 13.121], [8.76, 3.984, 12.962], [1.297, 3.348, 17.277], [8.286, 7.577, 12.85], [8.008, 2.817, 17.158], [2.019, 6.125, 13.845], [4.325, 9.752, 15.284], [5.598, 1.15, 15.49], [9.628, 1.159, 15.894], [5.191, 1.296, 20.847], [3.312, 8.818, 13.03], [8.769, 7.87, 17.066], [7.452, 8.685, 19.567], [4.187, 4.021, 20.334], [7.207, 6.399, 19.497], [3.569, 5.328, 16.545], [9.803, 4.816, 16.748], [2.352, 3.723, 14.565], [10.016, 1.421, 18.324]]}, "structure_after_r2SCAN": {"cell_angstrom": [10.5, 10.5, 30.0], "elements": "Si O Si Si Si O O O O Si O O Si O O O O O Si O O Si O O Si Si O Si O Si O O O O Si O O Si O Si O O O Si Si O Si Si Si O Si O O O Si O O O O O O O O Si O O O O O Si O O O Hf Hf Hf Hf Hf Hf O Hf O Hf O O O O O Hf Hf O O O O Hf O O O Hf O O O O O Hf O O O O Hf Hf Hf Hf O O O O O O O O Hf O Hf O O O Hf O O O O Hf O O O O Hf O Hf O O Hf O O Eu Pm O O O Pm O Eu Pm O O O O Pm Pm O Pm O O", "tags": "11110110001110111110001100100110001001000111100100111100011001000011011112122121111121212221122221111212121121221211221111211221112211222222122211111111111111111111", "positions_angstrom": [[9.64, 8.202, 12.129], [9.356, 9.846, 12.176], [6.763, 7.622, 12.288], [2.2, 7.118, 9.724], [8.864, 7.868, 6.639], [10.076, 1.912, 12.367], [1.29, 5.817, 10.176], [5.533, 2.681, 6.977], [7.373, 4.471, 6.337], [2.384, 2.802, 9.192], [1.884, 0.242, 11.771], [9.433, 4.261, 10.538], [5.227, 4.915, 11.965], [10.433, 10.126, 8.867], [4.134, 9.896, 10.627], [8.826, 1.124, 10.136], [9.449, 7.844, 10.502], [3.335, 1.792, 9.987], [8.057, 7.51, 9.734], [9.747, 3.645, 5.688], [7.304, 3.575, 8.781], [9.928, 2.061, 6.068], [5.287, 6.371, 20.707], [0.41, 7.569, 12.802], [4.35, 5.27, 9.096], [6.373, 3.944, 7.487], [2.309, 8.121, 10.949], [0.784, 9.171, 7.855], [3.167, 4.187, 8.977], [6.726, 3.758, 17.254], [0.582, 4.47, 12.415], [6.188, 0.344, 5.958], [8.029, 0.079, 7.803], [1.421, 7.861, 8.541], [0.568, 4.52, 10.805], [2.064, 2.247, 7.729], [4.922, 0.519, 8.31], [6.1, 1.927, 12.178], [10.311, 8.581, 6.718], [8.949, 4.845, 6.469], [3.718, 6.763, 9.176], [3.741, 5.022, 12.468], [6.24, 6.1, 12.436], [8.457, 4.607, 9.281], [4.564, 0.745, 9.876], [1.906, 10.106, 7.172], [2.13, 1.106, 6.595], [9.055, 0.85, 11.727], [5.07, 1.144, 6.81], [5.334, 5.141, 7.828], [4.446, 8.554, 14.083], [5.854, 8.562, 13.244], [5.788, 1.46, 10.665], [7.723, 5.93, 9.775], [7.746, 10.481, 6.197], [3.649, 1.097, 6.012], [9.071, 6.394, 5.964], [5.258, 4.88, 10.35], [6.22, 3.581, 12.335], [9.815, 1.931, 7.697], [0.899, 1.515, 5.597], [5.161, 1.366, 13.321], [9.45, 4.824, 8.026], [9.256, 0.728, 8.636], [8.181, 7.773, 8.124], [7.981, 8.925, 5.758], [7.644, 5.112, 17.12], [7.685, 1.514, 12.448], [8.751, 1.072, 5.48], [2.85, 9.511, 11.594], [6.862, 8.124, 10.699], [1.161, 3.138, 10.183], [8.514, 0.815, 20.64], [7.081, 8.912, 23.882], [0.345, 7.745, 17.051], [8.831, 6.328, 22.783], [5.328, 1.076, 22.78], [3.205, 3.337, 16.156], [5.329, 6.325, 22.784], [1.779, 3.944, 19.937], [3.517, 0.376, 19.905], [1.38, 0.971, 14.88], [7.443, 8.898, 17.286], [0.612, 6.225, 15.644], [1.828, 10.207, 24.251], [7.202, 0.319, 18.412], [0.084, 4.919, 22.303], [9.638, 3.57, 19.32], [0.08, 8.914, 23.882], [1.829, 6.326, 22.787], [0.076, 10.168, 22.298], [3.646, 6.461, 18.738], [5.906, 7.679, 17.127], [3.578, 10.164, 22.296], [0.08, 3.662, 23.884], [7.081, 2.189, 22.492], [1.827, 2.513, 24.308], [1.792, 1.146, 20.677], [8.602, 1.857, 18.932], [0.204, 6.008, 18.32], [2.477, 8.229, 16.87], [8.831, 7.763, 24.309], [10.429, 8.67, 18.894], [5.329, 10.204, 24.253], [6.782, 10.075, 20.205], [0.081, 7.445, 22.492], [3.707, 1.39, 16.13], [9.474, 3.16, 14.868], [8.828, 10.205, 24.257], [3.719, 7.636, 20.242], [8.831, 1.077, 22.782], [3.58, 8.912, 23.881], [0.534, 8.593, 20.625], [1.829, 7.766, 24.311], [2.323, 0.321, 18.137], [9.072, 6.303, 20.675], [7.082, 10.162, 22.297], [3.579, 7.438, 22.495], [4.83, 9.2, 19.69], [7.647, -0.217, 15.811], [0.436, 9.572, 16.206], [4.075, 7.025, 16.785], [0.079, 2.196, 22.489], [2.409, 10.265, 16.239], [1.644, 6.73, 20.713], [7.081, 7.439, 22.493], [8.827, 4.954, 24.254], [0.19, 5.146, 20.065], [2.335, 9.134, 20.272], [6.123, 3.956, 18.797], [5.33, 2.512, 24.306], [3.576, 4.912, 22.301], [1.442, 2.202, 18.892], [3.527, 2.266, 19.002], [7.077, 4.913, 22.298], [3.579, 2.189, 22.493], [5.328, 4.954, 24.256], [3.578, 3.661, 23.884], [8.831, 2.513, 24.31], [1.827, 1.078, 22.778], [3.994, 7.111, 14.673], [5.33, 7.764, 24.307], [7.08, 3.66, 23.882], [1.829, 4.956, 24.263], [5.618, 3.225, 16.184], [1.72, 2.064, 13.044], [8.804, 3.752, 12.967], [1.449, 3.24, 17.15], [8.286, 7.57, 12.828], [7.92, 2.585, 17.165], [1.96, 6.018, 13.723], [4.406, 9.57, 15.354], [5.756, 1.037, 15.437], [9.702, 0.912, 15.765], [5.339, 0.984, 20.689], [3.303, 9.009, 13.065], [8.864, 7.706, 16.849], [7.435, 8.402, 19.34], [4.041, 4.27, 19.908], [7.258, 6.137, 19.307], [3.817, 5.124, 16.606], [9.949, 4.554, 16.676], [2.44, 3.731, 14.453], [10.193, 1.233, 18.076]]}, "notes_on_the_results": {"known_limit": "Where our DFT code holds a lanthanide's 4f shell in the core, it uses pslibrary's PAW files with an added f projector. That projector was set by agreement with VASP, so a repeat in VASP isn't wholly independent. "}, "run_times": ["melt and quench of 2 cells with the learned potential PET-MAD, 64 runs (164 atoms): 1,916 to 7,999 s each on 4 vCPUs (AMD EPYC, Intel Xeon).", "r²SCAN relaxation in VASP, 128 runs (164 atoms): 861 to 7,116 s each on 16 vCPUs (AMD EPYC, Intel Xeon).", "HSE06 single point in VASP, 4 runs (164 atoms): 1,146 to 2,007 s each on 16 vCPUs (AMD EPYC)."]}